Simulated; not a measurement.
{"formula": "CaScPt2Zn2", "space_group": "P-3m1", "property": "Bader charges", "method": {"name": "r²SCAN, with Bader's analysis of the density", "program": "our DFT code", "known_error": "In our tests on over 100 crystals, our DFT code's and VASP's mean charges of an element differed by 0.01 e in the median, and by about 0.3 e at most, in perchlorates, where our DFT code's match a calculation with all the electrons."}, "notes": ["A Bader charge is not an oxidation state: in a salt it's usually smaller, and in an alloy it also counts how the atoms share the space.", "Our own script averages the atoms' charges, and gives any maximum of the density on a bond between two like atoms of a non-metal or metalloid to those atoms.", "Electrons between the atoms, as in an electride, count as an atom's unless the density has a maximum there.", "The values leave out spin–orbit coupling."], "values": {"mean_charges_e": {"Ca": 1.44, "Sc": 1.65, "Pt": -1.6, "Zn": 0.06}, "mean_basin_volumes_Å3": {"Ca": 14.3, "Sc": 10.7, "Pt": 28.9, "Zn": 16.2}}, "structure": {"cell": {"a": 4.355, "c": 7.005}, "sites": [["Ca", "1a", 0, 0, 0], ["Sc", "1b", 0, 0, 0.5], ["Pt", "2d", "1/3", "2/3", 0.2964], ["Zn", "2d", "1/3", "2/3", 0.7095]], "relaxed_in": "r²SCAN", "starting_structure": "a calculated one from the Alexandria database"}, "ground_state": {"method": "r²SCAN", "program": "our DFT code", "energy_above_hull_meV_per_atom": 76, "magnetic_order": "none"}, "run_times": {"this_property": ["Our DFT code, r²SCAN single point with Bader charges (6 atoms, 847 k-points): 23 s on 4 vCPUs (Intel Xeon)."]}}